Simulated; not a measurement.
{"formula": "UMo2O8", "space_group": "Pban", "property": "magnetic ordering temperature, exchange couplings and magnons", "method": {"name": "r²SCAN linear response, with a classical Monte Carlo", "program": "The DFT code and UppASD 6.0.2", "known_error": "Our tests had too few crystals with such spins to give its error."}, "notes": ["These values belong to the calculated collinear order, which may well not be the real one, and another order would have others.", "The spins are turned slightly, with all the electrons free to relax, and the energy is mapped on E = −Σ J e·e over pairs of unit vectors, so a positive J favours parallel spins.", "The response is on a k-mesh of 24 points, with 892 empty bands and a smearing of 0.05 eV.", "The response leaves out the U with which the crystal was relaxed.", "The Curie–Weiss temperature is much rougher than an ordering temperature, and can have the wrong sign where couplings compete.", "With the same couplings, quantum spins S would have mean-field and Curie–Weiss temperatures (S + 1)/S times as large as these classical ones.", "The remaining notes are on the crystal's structure and ground state.", "The ground state's moments on uranium are the spins alone, without the orbital moments that spin–orbit coupling brings. The real moments on uranium, and their order, may be quite different, or they may vanish.", "In our tests on UO₂, CeO₂ and CeF₃, the gap in r²SCAN+U was about 1 to 3 eV too narrow (against the measured gaps in Chen and Kaltsoyannis, J. Phys. Chem. C 126, 11426, 2022; Lukens et al., Chemical Science, 2023; and Itoh et al., Journal of Luminescence, 2009).", "r²SCAN+U can choose the wrong magnetic order, or give one to a crystal that really has none."], "caution": "Some of these results are doubtful; see the notes after them.", "values": {"neel_temperature_K": null}, "structure": {"origin_choice": 2, "cell": {"a": 7.34, "b": 20.141, "c": 4.132}, "sites": [["U", "4i", 0.25, 0.0131, 0], ["Mo", "8m", 0.0025, 0.6607, 0.0943], ["O", "4g", 0.05, 0.25, 0], ["O", "4i", 0.25, 0.1334, 0], ["O", "4i", 0.25, 0.6733, 0], ["O", "4j", 0.25, 0.0146, 0.5], ["O", "8m", 0.0026, 0.6597, 0.5051], ["O", "8m", 0.0373, 0.5635, 0.0078]], "relaxed_in": "r²SCAN+U (U = 1 eV on uranium and 2.7 eV on Mo)", "starting_structure": "a measured one from the Crystallography Open Database"}, "ground_state": {"method": "r²SCAN+U", "program": "dft", "energy_above_hull_meV_per_atom": 0, "magnetic_order": "antiferromagnetic"}, "notes_on_the_results": {"notes": ["Because of the f moments of U, none of the figures below is given as a value.", "In this calculation it is an insulator. Its spins are U 1.04 μB, with what they induce around them. Spin–orbit coupling is left out, and the functional describes the f moments of U badly, so what follows may be far from the truth.", "The chief couplings in meV, each with the first atom's number of such neighbours and how their spins lie: U–U −1.64 (2 at 3.71 Å, parallel), −4.24 (2 at 4.13 Å, opposed), −1.34 (1 at 10.60 Å, opposed).", "All of one atom's couplings add up to: U +6.74 meV. In such a sum each counts as positive where it favours this order. The model fades them out between 7 and 14 Å, and each sum is of the faded ones, though the chief couplings are given whole. In the model, parallel spins lie 9.8 meV per spin above this order, with the structure held.", "Cooled in UppASD, the model ends in another collinear order, 2.7 meV per spin below this order. That gain is 44.6% of the cooled state's energy. In that state the U–U pairs at 3.71 Å that are parallel in this order have a mean cosine of −1.00, and the U–U pairs at 10.72 Å that are opposed in this order have a mean cosine of +1.00.", "In a classical Monte Carlo (UppASD) the cooled state orders at 25 K, against 47 K in mean field. That state isn't the collinear order that was calculated. Couplings from small turns may not hold so far from the calculated order, so they suggest only that turning some spins would lower it. The Curie–Weiss temperature is −50 K for these classical spins.", "In our tests this response put near neighbours' couplings up to about 4 meV too far in favour of the order that it started from. With couplings as weak as these, that can decide whether the order is stable, and raise its temperature and its magnons' energies and speeds."]}, "run_times": {"this_property": ["r²SCAN single point (88 atoms, 12 k-points, spin-polarised, light settings): 1.9 min on 16 vCPUs (AMD EPYC).", "r²SCAN single point with exchange couplings (88 atoms, 24 k-points, spin-polarised): 94 min on 32 vCPUs (Intel Xeon).", "UppASD, classical Heisenberg Monte Carlo temperature scan with the model's ground state (8 spins and 328 couplings per cell, supercells of some thousands of spins): 61 s on 16 vCPUs (AMD EPYC).", "Together these used 51 vCPU-hours."]}}